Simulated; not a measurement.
{"formula": "Fe2TiSn", "space_group": "P4/mmm", "property": "plasma frequency and Fermi velocity", "method": {"name": "r²SCAN", "program": "The DFT code and BoltzTraP2 26.3.1", "known_error": "In our tests on 28 metals, its plasma frequencies missed the measured ones by 13% in the median and were mostly too high, most of all in the magnets Fe and FeSn, at 1.7 and 2.6 times the measured."}, "notes": ["BoltzTraP2 interpolated the bands from 294 irreducible k-points. The sums over the Fermi surface are at 300 K, without spin–orbit coupling. The plasma frequency is Drude's, unscreened. All electrons are taken to have one mean free path λ, which isn't calculated. Correlations that make electrons heavier are left out.", "These are the figures of the magnetic order that is given, and can change much with that order.", "The remaining notes are on the crystal's structure and ground state.", "r²SCAN puts the magnetic metals Cr, Fe and Co too low in energy beside many of their compounds, so one that has been made can seem unstable, most of all where that element is among its competing phases.", "r²SCAN can give a metal moments that are too large, or that the real one lacks, and can choose the wrong order."], "caution": "The crystal's structure or ground state is in some doubt; see the notes after the results.", "structure": {"cell": {"a": 3.99, "c": 3.863}, "sites": [["Fe", "2e", 0, 0.5, 0.5], ["Ti", "1a", 0, 0, 0], ["Sn", "1c", 0.5, 0.5, 0]], "relaxed_in": "r²SCAN", "starting_structure": "a calculated one from the Open Quantum Materials Database"}, "values": {"plasma_frequency_eV": 4.33, "rms_fermi_velocity_1e5_m_per_s": 4.53, "resistivity_times_mean_free_path_1e-16_ohm_m2": 13.3, "lowest_plasma_frequency_eV": 3.64, "highest_plasma_frequency_eV": 5.46, "resistivity_times_mean_free_path_along_best_axis_1e-16_ohm_m2": 9.93, "resistivity_times_mean_free_path_along_worst_axis_1e-16_ohm_m2": 16.1, "spin_polarisation_of_current_percent": 50}, "ground_state": {"method": "r²SCAN", "program": "dft", "energy_above_hull_meV_per_atom": 106, "magnetic_order": "ferrimagnetic"}, "notes_on_the_results": {"notes": ["The plasma frequency is 3.64 eV in the ab plane and 5.46 along c, with a root mean square of 4.33.", "The resistivity times λ is 16.1 × 10⁻¹⁶ Ω m² in the ab plane and 9.93 along c, with a harmonic mean of 13.3.", "The mean plasma frequency is 3.76 eV for the majority spin and 2.16 eV for the minority spin, which add in squares. In these sums the two spins have 0.27 and 0.27 states per eV and atom, with root-mean-square velocities of 5.57 and 3.17 × 10⁵ m/s. With one relaxation time, the current's spin polarisation is 50%, in favour of the majority spin.", "The remaining notes are on the crystal's structure and ground state.", "The crystal's relaxation moved far from the starting structure.", "Another structure of this formula, a measured one (COD 1523643) in space group Fm-3m, lies 37 meV per atom below the crystal."]}, "run_times": {"this_property": ["r²SCAN single point with band energies, 3 runs (4 atoms, 3,528 k-points, spin-polarised): from 10 s (bands at 320 k-points) to 23 s (bands at 294 k-points) on 16 vCPUs (Intel Xeon), summing to 51 s.", "BoltzTraP2, band interpolation and Boltzmann transport, 2 runs (4 atoms, 8 bands): 7 s (125 irreducible k-points) and 7 s (294 irreducible k-points) on 4 vCPUs (AMD EPYC).", "Together these used 15 vCPU-minutes."]}}